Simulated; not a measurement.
{"compound": "Ga(C7H9N)Cl2H", "formula": "C7H10Cl2GaN", "g_per_mol": 248.8, "ligands_with_charges_guessed_from_their_bond_lengths": {"C7H9N": "Cc1cncc(C)c1, bound by 1 N", "Cl": "[Cl-], bound by 1 Cl", "H": "[H-], bound by 1 H"}, "crystal": "The start is a measured structure (at 143 K, Nogai et al., 2003, doi:10.1039/b305792e; COD 7013236). As it's used here, it's in P2_1/c and is made of molecules, with 4 C7H10Cl2GaN in a primitive cell.", "method": "Plane-wave PAW DFT in VASP 6.6.1, at 520 eV, without spin–orbit coupling. rev-vdW-DF2 relaxed the crystal, with its cell and in its starting symmetry unless a mode at Γ proved clearly unstable, and the free molecule. r²SCAN-D4, r²SCAN+rVV10 and, in all but the dearest crystals, PBE0-D4 are single points on those structures. The compound is taken to stay this crystal and to evaporate whole: melting, other crystal forms, the loss of a ligand and decomposition weren't calculated, so a value doesn't show that it can be sublimed. Each molecule is in a cube that keeps it over 9 Å from its images, with a dipole correction. The crystal's k-mesh is 2×2×2 for its energies, in a primitive cell of 8.0×8.8×14.0 Å. PBE0's exact exchange is cut off at 7 Å in both phases. No larger or smaller molecule was tried in the vapour. Every method shares rev-vdW-DF2's harmonic vibrations. The crystal has no thermal expansion or disorder, which overstates the entropy of sublimation and the pressure. The gas is ideal, with one conformer and any mirror image. Above its melting point the real pressure is the liquid's, which is lower. The vibrations come from finite differences, of 0.007 Å in the gas and 0.015 Å in the crystal, in a cell of 168 atoms at one k-point, with Phonopy and no dipole–dipole correction. Imaginary modes count as real, and none as under 8 cm⁻¹. By our own approximation, each group that can turn has a weak further spring, so that its entropy tends to a free rotor's and doesn't grow without limit.", "known_errors": ["In a check against measurements, rev-vdW-DF2 met our marks for enthalpies and temperatures, but missed our mark for changes between like compounds. They're mostly halides, carbonyls, cyclopentadienyls and β-diketonates, with no amide or alkoxide. Some vibrations, single points and gases' shapes were redone after its first scores.", "On 69 measured crystals the enthalpy's mean error was 13% in rev-vdW-DF2, 13% in r²SCAN-D4, 19% in r²SCAN+rVV10 and 11% in PBE0-D4, with biases of +8%, +3%, +17% and +3%. Part of that is the measurements', as two of one compound differ by 13% on average, in the 39 that have several. In rev-vdW-DF2 the change between 92 like pairs was off by 14 kJ/mol (81% of its mean size), with the right sign in 40 of the 53 changes of 10 kJ/mol or more.", "On 29, the kelvins at which a measured pressure is reached were off by 8%, 12%, 8% and 12%, in that order of methods, and the pressures by a mean 1.0, 1.6, 1.0 and 1.7 powers of ten. For the 16 metal-organics, hypothetical packings included, log10 of the calculated pressure over the measured one averaged +1.2, +1.9, +0.1 and +2.4, and 9 M(acac)3's entropies of sublimation were 12 to 20% too high, which r²SCAN+rVV10's high enthalpies offset.", "Hypothetical packings were off by 24% in 25 enthalpies and 15% in 6 temperatures, in rev-vdW-DF2. The worst temperature, ZrBr4's, was off by -44%.", "A second DFT program, our DFT code, repeated 44 early crystals' static energies on the same structures. It differed by a mean 1.5% in r²SCAN+rVV10, but was always lower in rev-vdW-DF2: by 4 to 7% for compounds with carbon, and by up to 18% for halides.", "In small crystals, 680 eV (six tested) or finer grids (five) moved the static energies by 0.6% at most. Another 3 Å on the least vacuum and the mesh's least repeat (eleven) moved them by up to 0.3%, or 2% in SbI3. A larger cell for the vibrations moved six crystals' entropies by up to 1.6%, and their lowest optical modes by up to 7%, but in 39 whose first cell had forces of over 0.04 eV/Å it moved the entropy by up to 6%, and in 17 of those a low mode by 10 to 58%. ", "For a random 30 early molecules of over 35 atoms, a longer search of the gas's shapes, from another seed, gained at most 0.6 kJ/mol (0.3% of the static energy). "], "spin": {"net_unpaired_electrons": "0", "about": "No other spin of the crystal's own molecule was calculated."}, "sublimation": [{"change": "Ga(C7H9N)Cl2H, crystal → Ga(C7H9N)Cl2H, gas", "static_energy_kJ_per_mol": {"rev-vdW-DF2": 121.3, "r²SCAN-D4": 116.7, "r²SCAN+rVV10": 124.5, "PBE0-D4": 122.4, "range": "7.8 kJ/mol, 6% of their mean size"}, "enthalpy_at_298_K_kJ_per_mol": {"rev-vdW-DF2": 115.2, "r²SCAN-D4": 110.5, "r²SCAN+rVV10": 118.4, "PBE0-D4": 116.3, "range": "7.9 kJ/mol, 7% of their mean size"}, "entropy_at_298_K_and_1_bar_J_per_mol_K": 223, "zero_point_change_kJ_per_mol": -3.8}], "vapour_pressure_over_the_crystal": {"°C": [25, 100, 150, 200], "log10_Pa": {"r²SCAN-D4": [-2.7, 1.2, 2.9, 4.3], "r²SCAN+rVV10": [-4.1, 0.1, 2.0], "PBE0-D4": [-3.7, 0.3, 2.2, 3.7]}, "K_at_which_it_is_133_Pa_(1_Torr)": {"rev-vdW-DF2": 416, "r²SCAN-D4": 399, "r²SCAN+rVV10": 428, "PBE0-D4": 420, "range": "29 K, 7% of their mean size"}}, "parts_of_the_first_static_energy_kJ_per_mol": {"parting_the_rigid_molecules_in_rev-vdW-DF2": 126.8, "their_relaxing_in_the_gas_in_rev-vdW-DF2": -5.5, "the_D4_term_of_r²SCAN-D4": 54.9, "the_D4_term_of_PBE0-D4": 101.4}, "in_rev-vdW-DF2": {"mean_bonds_Å": {"measured": {"Ga–Cl": 2.182, "Ga–N": 2.006}, "relaxed_crystal": {"Ga–Cl": 2.212, "Ga–N": 2.02}, "gas": {"Ga–Cl": 2.192, "Ga–N": 2.074}}, "crystal": {"density_g_per_cm3": 1.703, "short_contacts_between_molecules_Å": {"Cl···H": 2.83, "C···C": 3.38, "Cl···C": 3.47, "Ga···Cl": 4.17}, "lowest_optical_modes_at_Γ_cm-1": "30 35 37 38 41 46 48 49 50 52 54 58", "space_group": "P2_1/c", "hall_symbol": "-P 2ybc", "cell_Å_and_degrees": [7.992, 8.844, 14.688, 90.0, 110.805, 90.0], "fractional_sites": "Ga 0.3387 0.6624 0.0994; Cl 0.3277 0.4838 0.2027; Cl 0.2475 0.5699 0.9499; N 0.1317 0.7958 0.0965; C 0.8596 0.9873 0.0945; C 0.1644 0.9080 0.1631; C 0.9668 0.7766 0.0296; C 0.0311 0.0085 0.1643; C 0.8241 0.8709 0.0259; C 0.0698 0.1364 0.2357; C 0.6427 0.8472 0.9495; H 0.7527 0.0657 0.0933; H 0.3019 0.9180 0.2147; H 0.9504 0.6847 0.9774; H 0.9972 0.1191 0.2862; H 0.0237 0.2444 0.1976; H 0.2134 0.1455 0.2788; H 0.6526 0.8069 0.8807; H 0.5642 0.9525 0.9350; H 0.5677 0.7599 0.9728; H 0.5120 0.7585 0.1308"}, "gas": {"Ga(C7H9N)Cl2H": {"search": "The learned potential OrbMol-v2 relaxed 16 shaken starts, with any groups turned, and no other isomer tried. DFT relaxed the shape that it has in the crystal's start, and the potential's lowest. The second ended lower, by 1.2 kJ/mol.", "ligand_atoms_at_bonding_distance": "Ga has 2 Cl and 1 H and 1 N", "dipole_D": 9.49, "symmetry_within_0.3_Å": {"symmetry_number": 1}, "lowest_modes_cm-1": "14 36 39 67 80 120 154 158 186 199 222 273", "structure_Å": "Ga -1.003 -1.062 -0.560; Cl -2.078 -1.280 1.338; Cl -1.984 0.349 -1.920; N 0.602 0.093 0.064; C 2.803 1.546 0.853; C 1.107 -0.072 1.299; C 1.167 0.970 -0.784; C 2.221 0.640 1.746; C 2.284 1.729 -0.432; C 2.760 0.437 3.134; C 2.890 2.704 -1.401; H 3.677 2.125 1.168; H 0.580 -0.782 1.940; H 0.686 1.069 -1.760; H 2.751 1.381 3.700; H 3.802 0.085 3.103; H 2.165 -0.299 3.690; H 2.338 2.721 -2.350; H 3.937 2.445 -1.617; H 2.885 3.724 -0.986; H -0.419 -2.353 -1.188"}}}, "doubts": ["Some of these results are doubtful; see the notes after them."], "notes_on_the_results": {"doubts": ["Free Ga(C7H9N)Cl2H has 1 mode under 15 cm⁻¹ in size. Unless it's only a group's turning, such a mode swings too far in the harmonic model, and each may overstate the pressure two to four times."]}, "run_times": ["r²SCAN single point on a molecule, to choose its spin, in VASP (21 atoms): 40 s on 16 vCPUs (AMD EPYC).", "rev-vdW-DF2 relaxation of a crystal and its cell in VASP (84 atoms): 1,142 s on 16 vCPUs (Intel Xeon).", "rev-vdW-DF2 force constants of a crystal by finite differences in VASP, 3 runs (168 atoms): 3,129 to 4,471 s each on 16 vCPUs (AMD EPYC, Intel Xeon).", "phonons and free energies from the force constants, in Phonopy (84 atoms): 3 s on 4 vCPUs (AMD EPYC).", "single points on a crystal, up to r²SCAN+rVV10, in VASP (84 atoms): 539 s on 16 vCPUs (AMD EPYC).", "single points on a crystal, up to PBE0, in VASP (84 atoms): 2,414 s on 16 vCPUs (AMD EPYC).", "rev-vdW-DF2 single point on a molecule in its crystal's shape, in VASP (21 atoms): 79 s on 16 vCPUs (AMD EPYC).", "a search of a molecule's shapes, with the learned potential OrbMol-v2 (21 atoms): 27 s on 8 vCPUs (AMD EPYC).", "rev-vdW-DF2 relaxation of a molecule in VASP, 2 runs (21 atoms): 258 to 464 s each on 16 vCPUs (AMD EPYC).", "rev-vdW-DF2 force constants of a molecule by finite differences in VASP, 2 runs (21 atoms): 1,372 to 1,504 s each on 16 vCPUs (AMD EPYC, Intel Xeon).", "single points on a molecule, up to r²SCAN+rVV10, in VASP (21 atoms): 517 s on 16 vCPUs (AMD EPYC).", "single points on a molecule, up to PBE0, in VASP (21 atoms): 101 s on 16 vCPUs (AMD EPYC)."]}